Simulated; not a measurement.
{"formula": "NiCr2O4", "space_group": "I4_1/amd", "property": "infrared spectrum", "method": {"name": "r²SCAN+U (U = 2.4 eV on Ni and 1 eV on Cr), from the harmonic vibrations at Γ and the Born charges, with those charges from Berry phases, and with the electronic permittivity in HSE06", "program": "dft", "known_error": "In our tests of r²SCAN on 200 measured infrared and Raman lines of 41 crystals, half of the frequencies were within 1.6% and nine in ten within 7%, soft ones worst, but no intensity was compared with a measurement; none of those tests was on a magnet."}, "notes": ["In our tests HSE06's electronic permittivity was 5% below the measured one in MnO, and 7 to 25% below PBEsol+U's in four oxides.", "By symmetry, the optical modes are 2A1g + 3B1g + B2g + 4Eg, seen in Raman spectra alone; 4A2u + 6Eu, seen in infrared spectra alone; and 2A1u + A2g + 2B1u + 4B2u, seen in neither.", "Only a few kinds of bond are examined in naming a mode's motion, so it may also stretch others.", "The magnetic order has less symmetry than the atoms, and the modes are averaged over its domains, so any splitting that it causes is left out.", "The lines are at their harmonic, transverse frequencies. Stability away from Γ wasn't calculated. Intensities are areas, averaged over directions and for a mole of the formula as it's written. A relative one has the largest as 100, and is null where symmetry forbids the line. Brackets give the direction of the field that is absorbed. Only the main shares of the kinetic energy are given.", "The remaining notes are on the crystal's structure and ground state.", "In our tests on oxides, the gap in r²SCAN with a U missed measured ones by 0.5 eV on average, and was about as often too wide as too narrow.", "r²SCAN+U can choose the wrong magnetic order, or give one to a crystal that really has none."], "caution": "The crystal's structure or ground state is in some doubt; see the notes after the results.", "values": {"infrared_active_lines": 10, "strongest_line_cm-1": 469, "its_intensity_km_per_mol": 1847, "total_intensity_km_per_mol": 4507, "highest_polar_longitudinal_frequency_cm-1": 711, "lines": [{"frequency_cm-1": 183, "symmetry": "B1g", "relative_intensity": null, "raman_active": true, "kinetic_energy": "Ni 95%"}, {"frequency_cm-1": 190, "symmetry": "A2u (∥ c)", "relative_intensity": 2, "raman_active": false, "kinetic_energy": "Ni 59%, Cr 27%"}, {"frequency_cm-1": 199, "symmetry": "B1u", "relative_intensity": null, "raman_active": false, "kinetic_energy": "Cr 78%, O 22%"}, {"frequency_cm-1": 204, "symmetry": "Eg", "relative_intensity": null, "raman_active": true, "kinetic_energy": "Ni 93%"}, {"frequency_cm-1": 205, "symmetry": "Eu (⊥ c)", "relative_intensity": 3, "raman_active": false, "kinetic_energy": "Ni 52%, Cr 31%, O 16%"}, {"frequency_cm-1": 208, "symmetry": "Eu (⊥ c)", "relative_intensity": 0, "raman_active": false, "kinetic_energy": "Cr 80%, O 20%"}, {"frequency_cm-1": 313, "symmetry": "B2u", "relative_intensity": null, "raman_active": false, "kinetic_energy": "Cr 98%"}, {"frequency_cm-1": 313, "symmetry": "A1u", "relative_intensity": null, "raman_active": false, "kinetic_energy": "Cr 97%"}, {"frequency_cm-1": 369, "symmetry": "Eu (⊥ c)", "relative_intensity": 2, "raman_active": false, "kinetic_energy": "Cr 63%, Ni 20%, O 17%"}, {"frequency_cm-1": 374, "symmetry": "A2u (∥ c)", "relative_intensity": 5, "raman_active": false, "kinetic_energy": "Cr 74%"}, {"frequency_cm-1": 428, "symmetry": "Eg", "relative_intensity": null, "raman_active": true, "kinetic_energy": "O 100%", "motion": "stretches Cr–O"}, {"frequency_cm-1": 437, "symmetry": "A2g", "relative_intensity": null, "raman_active": false, "kinetic_energy": "O 100%", "motion": "stretches Cr–O"}, {"frequency_cm-1": 443, "symmetry": "B2g", "relative_intensity": null, "raman_active": true, "kinetic_energy": "O 100%", "motion": "stretches Cr–O"}, {"frequency_cm-1": 447, "symmetry": "A1g", "relative_intensity": null, "raman_active": true, "kinetic_energy": "O 100%", "motion": "stretches Cr–O"}, {"frequency_cm-1": 454, "symmetry": "B1u", "relative_intensity": null, "raman_active": false, "kinetic_energy": "O 78%, Cr 22%", "motion": "stretches Cr–O"}, {"frequency_cm-1": 458, "symmetry": "Eu (⊥ c)", "relative_intensity": 11, "raman_active": false, "kinetic_energy": "O 78%, Cr 22%", "motion": "stretches Cr–O"}, {"frequency_cm-1": 461, "symmetry": "B2u", "relative_intensity": null, "raman_active": false, "kinetic_energy": "Cr 75%, O 25%"}, {"frequency_cm-1": 467, "symmetry": "A1u", "relative_intensity": null, "raman_active": false, "kinetic_energy": "O 97%", "motion": "stretches Cr–O"}, {"frequency_cm-1": 469, "symmetry": "Eu (⊥ c)", "relative_intensity": 100, "raman_active": false, "kinetic_energy": "O 65%, Cr 34%", "motion": "stretches Cr–O"}, {"frequency_cm-1": 484, "symmetry": "A2u (∥ c)", "relative_intensity": 53, "raman_active": false, "kinetic_energy": "O 67%, Cr 33%", "motion": "stretches Cr–O"}, {"frequency_cm-1": 488, "symmetry": "B2u", "relative_intensity": null, "raman_active": false, "kinetic_energy": "O 78%, Cr 22%", "motion": "stretches Cr–O"}, {"frequency_cm-1": 504, "symmetry": "B1g", "relative_intensity": null, "raman_active": true, "kinetic_energy": "O 96%"}, {"frequency_cm-1": 518, "symmetry": "Eg", "relative_intensity": null, "raman_active": true, "kinetic_energy": "O 94%"}, {"frequency_cm-1": 581, "symmetry": "Eg", "relative_intensity": null, "raman_active": true, "kinetic_energy": "O 99%", "motion": "stretches Cr–O"}, {"frequency_cm-1": 594, "symmetry": "Eu (⊥ c)", "relative_intensity": 51, "raman_active": false, "kinetic_energy": "O 75%, Cr 23%", "motion": "stretches Cr–O and Ni–O"}, {"frequency_cm-1": 604, "symmetry": "A2u (∥ c)", "relative_intensity": 17, "raman_active": false, "kinetic_energy": "O 78%, Cr 21%", "motion": "stretches Cr–O and Ni–O"}, {"frequency_cm-1": 605, "symmetry": "B1g", "relative_intensity": null, "raman_active": true, "kinetic_energy": "O 99%"}, {"frequency_cm-1": 647, "symmetry": "B2u", "relative_intensity": null, "raman_active": false, "kinetic_energy": "O 95%", "motion": "stretches Cr–O and Ni–O"}, {"frequency_cm-1": 682, "symmetry": "A1g", "relative_intensity": null, "raman_active": true, "kinetic_energy": "O 100%", "motion": "stretches Ni–O and Cr–O"}]}, "structure": {"origin_choice": 2, "cell": {"a": 5.96, "c": 8.137}, "sites": [["Ni", "4a", 0, 0.75, 0.125], ["Cr", "8d", 0, 0, 0.5], ["O", "16h", 0, 0.0276, 0.2561]], "relaxed_in": "r²SCAN+U (U = 2.4 eV on Ni and 1 eV on Cr)", "starting_structure": "a measured one from the Crystallography Open Database"}, "ground_state": {"method": "r²SCAN+U", "program": "dft", "energy_above_hull_meV_per_atom": 23, "magnetic_order": "ferrimagnetic", "kind_of_order_is_decided_in_this_method": false}, "notes_on_the_results": {"notes": ["The Born charges, as means over directions and each element's atoms, are 2.23 for Ni, 3.04 for Cr and −2.08 for O. A line's dipole needn't follow from the mean Born charges, since their principal values run from 2.47 to 4.15 for Cr.", "The remaining notes are on the crystal's structure and ground state.", "The magnetic order is undecided, since the states that were compared may fill their orbitals differently.", "In rougher runs, whose k-points may differ, another magnetic order has nearly the lowest one's energy, and a gap in r²SCAN+U that is about 0.4 eV wider.", "In its magnetic order, a distortion strains the crystal by up to 1.9% and shifts atoms by up to 0.07 Å, which is averaged out in the structure that is given."]}, "run_times": {"this_property": ["r²SCAN+U finite-difference Γ-point phonons with their ground state (14 atoms, 5×5×5 k-mesh, spin-polarised): 18 min on 16 vCPUs (AMD EPYC).", "r²SCAN+U single point with Berry-phase polarisation, 9 runs (14 atoms, 5×5×5 k-mesh, spin-polarised): 1.9 to 3.8 min each on 4 vCPUs (AMD EPYC), summing to 30 min.", "r²SCAN+U single point with Berry-phase polarisation, 17 runs (14 atoms, 5×5×5 k-mesh, spin-polarised): 50 s to 1.7 min each on 16 vCPUs (AMD EPYC), summing to 25 min.", "HSE06 single point (14 atoms, 3×3×3 k-mesh, spin-polarised): 28 s on 16 vCPUs (AMD EPYC).", "HSE06 DFPT permittivity and Born charges with their ground state (14 atoms, 3×3×3 k-mesh, spin-polarised): 16 min on 16 vCPUs (AMD EPYC).", "Together these used 18 vCPU-hours."]}}